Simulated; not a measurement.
{"formula": "PdBe5", "space_group": "F-43m", "property": "surface energy and work function", "of": {"face": "(1 1 1)", "terminations": ["Be, with Be at 0.43 Å and Pd at 0.86 Å beneath it as cut", "3 Be, with Pd at 1.30 Å beneath it as cut"]}, "method": {"name": "r²SCAN on a slab", "program": "dft", "known_error": "In our r²SCAN tests, work functions were 0.2 eV too low on average and up to 0.7 (37 faces of 16 crystals), and five elements' mean surface energies within 21% of measurement; compounds' are untested."}, "notes": ["The surface stress is rough: in our test on one face of a metal, it went from 0.8 to 1.9 N/m with the mesh and the thickness.", "The cut breaks 58.2 Be–Be (2.11 to 2.48 Å) and 25.9 Pd–Be (2.48 to 2.59 Å) bonds per nm², for the two new faces together.", "The slab's two sides differ, so its energy and stress are their means, and any pair of numbers is in the order of the terminations.", "The slab is bare and stoichiometric. A learned potential (PET-OMat) chose its cut and starting positions, from which r²SCAN relaxed it, with its middle held. A reconstruction may have been missed, and no other thickness was tried."], "values": {"mean_surface_energy_J_per_m2": 2.26, "work_function_eV": [5.29, 4.91], "mean_tensile_surface_stress_averaged_over_directions_N_per_m": 1.1, "outer_atoms_move_out_from_slab_middle_A": [{"Be": -0.27}, {"Be": -0.09}]}, "structure": {"cell": {"a": 5.975}, "sites": [["Pd", "4a", 0, 0, 0], ["Be", "4c", 0.25, 0.25, 0.25], ["Be", "16e", 0.6248, 0.6248, 0.6248]], "relaxed_in": "r²SCAN", "starting_structure": "a calculated one from the Materials Project", "slab": {"atoms": 30, "thickness_A": 17.2, "surface_cell": {"a": 4.23, "b": 4.23, "gamma": 120.0}}}, "ground_state": {"method": "r²SCAN", "program": "dft", "energy_above_hull_meV_per_atom": 0, "magnetic_order": "none"}, "run_times": {"this_property": ["The learned potential PET-OMat, first guess at the structure, which DFT may not use (6 atoms): 11 s on 4 vCPUs (Intel Xeon).", "The learned potential PET-OMat, screening and relaxations of candidate slabs, 3 runs (at most 112 atoms): from 39 s (1 face) to 1.8 min (7 faces) on 16 vCPUs, summing to 3.4 min.", "r²SCAN relaxation in a fixed cell, 5 runs (cell with vacuum): from 14 s (30 atoms, 81 k-points, 5 steps) to 39 s (60 atoms, 49 k-points, 5 steps) on 16 vCPUs (AMD EPYC), summing to 2.0 min.", "r²SCAN single point, 6 runs: from 10 s (30 atoms, 169 k-points, cell with vacuum) to 45 s (60 atoms, 100 k-points, cell with vacuum) on 16 vCPUs (AMD EPYC), summing to 2.5 min.", "r²SCAN single point, 3 runs (6 atoms): from 34 s (3,211 k-points) to 79 s (4,030 k-points) on 4 vCPUs (AMD EPYC), summing to 2.5 min.", "Together these used 2.3 vCPU-hours.", "These runs were for 5 cuts of its faces together."]}}